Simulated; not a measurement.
{"kind": "a ferroelectric domain wall's energy and its barrier to moving", "material": "CdS", "phase": "wurtzite (P6₃mc), whose non-polar parent has flat hexagonal layers. That phase is assumed, and needn't be the stable one, nor switch in practice", "condition": "on its own relaxed lattice", "wall": "180° wall on (31-40), an IDB* with a kink every 3½ cells, whose step moves those kinks", "method": "Plane-wave PAW DFT at 0 K, with no applied field and no zero-point energy, in our DFT code, whose builds are named with the runs below. The main method is r²SCAN+rVV10, on whose forces the structures were relaxed. The periodic cell has 140 sites and two walls, and is 35 Å long. Its first two vectors are the single domain's, and its third was free. The two domains were joined at a plane and relaxed, from 3 starts. The learned potential PET-MAD then relaxed 15 shaken or shifted copies of one wall, and DFT tried 1 of the other forms that it found. The step is a climbing elastic band of 7 images, on which one wall moves by 1.00 Å to its next like place, everywhere at once. PET-MAD relaxed 4 starting paths, and DFT 2 of them, with steps that the potential proposed. All that was done again in r²SCAN and PBEsol, each from its own relaxed crystal. The values in LDA and HSE06 are single points on the main method's structures, stretched to each one's own lattice, which tend to agree better than separate relaxations would. Our DFT code's energies are on a 3×2×1 k-mesh through Γ, where the relaxations had it shifted, at a cutoff of 390 eV (300 in HSE06). Its search for lower electronic states was on for each of those points, which were closed shells, without spin. A real wall moves far more easily, by small nuclei and with the help of heat.", "numerical_checks": "In a few early wurtzites and PbTiO₃, VASP's wall energies and barriers on the same structures lay within 3% of these. In 19 walls a search three times as wide changed no energy by over 0.1%, and lowered no barrier by over 3.4 mJ/m² (7%). In short cells of 17 wurtzites and PbTiO₃ the RPA's wall energies lay 3 to 14% over r²SCAN's, and its barriers within 9%. In AgI, CuI and CuBr its energies were 25 to 290% higher, and its barriers up to 41%. In nine fluorites its energies lay within 3%, but for the Pbca wall's, which were about 10 mJ/m² (35 to 71%) lower, and its barriers were up to 54% higher. In longer cells GaN's values moved by under 1%, and the energy and barrier of PbTiO₃'s 90° wall by 1.5 and 11%.", "series": ["Domain walls in CdS, on its own relaxed lattice, changing the wall", "The 180° wall on (31-40), an IDB* with a kink every 3½ cells, whose step moves those kinks, in bulk CdS that is strained across its polar axis, changing the biaxial strain", "The 180° wall on (31-40), an IDB* with a kink every 3½ cells, whose step moves those kinks, in crystals of the wurtzite family on their own lattices, changing the crystal"], "lab_check": "No measured barrier or binding energy was found, nor any directly measured wall energy, so those are unchecked. The main method met five of six marks on walls' structure and gap, which were set beforehand. At GaN's (10-10) wall one domain's Ga layers lie 7.5 pm along c from the other's N layers, against a measured 8 ± 1 (7% less), and the wall expands by 4.7 pm, against 0 ± 4, which is the miss (1.7% of the planes' spacing; Labat et al., doi:10.1021/acsnano.5b03857). That plane is lower than (11-20), as is seen. The gap there is unchanged within 0.4%, where luminescence suggests a fall of 0.55% (arXiv:1607.04036). That met its mark only barely, so small changes of a gap shouldn't be trusted. In GaN with 31% Sc, the steps between facing columns are 2% larger for the metals, and 15% smaller for N, than those imaged in a film that its authors modelled at that share (arXiv:2312.08645).", "wall_energy_mJ_per_m2": {"r²SCAN+rVV10": 132.2, "r²SCAN": 115.8, "PBEsol": 115.2, "LDA": 136.9, "HSE06": 104.9}, "barrier_to_one_step_mJ_per_m2": {"r²SCAN+rVV10": 46.0, "r²SCAN": 45.2, "PBEsol": 48.9, "LDA": 53.5, "HSE06": 45.7}, "agreement": "The methods agree on the sign of the wall's energy, and span 23% of the largest value. The methods agree on the sign of the barrier, and span 16% of the largest value.", "frame": "The wall lies in the xy plane, with the domain A above it and B below, and a step moves it upwards, so that B grows. From the non-polar parent, A's cations are shifted against its anions towards +x, and B's towards −x, and at a 90° wall both towards +z as well. A row is a line of atoms along x.", "in_r²SCAN+rVV10": {"single_domain": {"lattice_Å": {"a": 4.144, "c": 6.736}, "change_of_polarisation_as_the_wall_passes_by_Berry_phases_µC_per_cm2": 105.7}, "expansion_across_the_wall_pm": 12, "offset_of_A's_cation_lattice_from_B's_along_x_and_y_pm": [106, -1], "rows_across_the_wall": {"columns": "element, height above the wall (Å), shift along x (Å) from the middle of its three anions in the basal plane and the two along c", "rows": ["Cd -8.1 -0.830", "Cd -7.8 -0.830", "Cd -7.1 -0.830", "Cd -6.8 -0.828", "Cd -6.1 -0.835", "Cd -5.8 -0.827", "Cd -5.1 -0.838", "Cd -4.8 -0.832", "Cd -4.1 -0.837", "Cd -3.8 -0.823", "Cd -3.2 -0.827", "Cd -2.8 -0.810", "Cd -2.2 -0.698", "Cd -1.8 -0.813", "Cd -1.2 -0.702", "Cd -0.8 -0.678", "Cd -0.2 -0.688", "Cd 0.2 0.688", "Cd 0.8 0.678", "Cd 1.2 0.702", "Cd 1.8 0.813", "Cd 2.2 0.698", "Cd 2.8 0.810", "Cd 3.2 0.827", "Cd 3.8 0.823", "Cd 4.1 0.837", "Cd 4.8 0.832", "Cd 5.1 0.838", "Cd 5.8 0.827", "Cd 6.1 0.835", "Cd 6.8 0.828", "Cd 7.1 0.830", "Cd 7.8 0.830", "Cd 8.1 0.830", "Cd 8.8 0.830"]}, "bonds_and_charges": {"about": "An ion's neighbours are the counter-ions within 1.27 times the mean of its three shortest bonds.", "in_a_domain": {"Cd": {"ions_by_number_of_neighbours": {"4": 2}, "shortest_mean_longest_bond_Å": [2.532, 2.534, 2.538], "least_and_most_Bader_charge": [0.94, 0.94]}, "S": {"least_and_most_Bader_charge": [-0.94, -0.94]}}, "within_2.9_Å_of_the_wall": {"Cd": {"ions_by_number_of_neighbours": {"4": 12}, "shortest_mean_longest_bond_Å": [2.501, 2.534, 2.581], "least_and_most_Bader_charge": [0.94, 0.94]}, "S": {"least_and_most_Bader_charge": [-0.95, -0.93]}}, "the_same_at_the_top_of_the_step": {"Cd": {"ions_by_number_of_neighbours": {"3": 1, "4": 11}, "shortest_mean_longest_bond_Å": [2.482, 2.531, 2.643], "least_and_most_Bader_charge": [0.94, 0.95]}, "S": {"least_and_most_Bader_charge": [-1.0, -0.93]}}}, "step": {"wall's_area_in_the_cell_Å2": 100.6, "images'_energies_meV": [0, 67, 229, 289, 211, 289, 225, 61, 0], "share_of_the_step's_dipole_by_formal_charges": [0.0, 0.08, 0.2, 0.32, 0.5, 0.69, 0.8, 0.93, 1.0], "furthest_move": "Cd, by 1.02 Å", "order": "The cell's 2 moving rows go one after another.", "field_that_would_tilt_every_image_below_the_start_to_first_order_MV_per_cm": 17.0}}, "in_r²SCAN": {"lattice_Å": {"a": 4.163, "c": 6.768}, "change_of_polarisation_as_the_wall_passes_by_Berry_phases_µC_per_cm2": 104.7}, "in_PBEsol": {"lattice_Å": {"a": 4.124, "c": 6.711}, "change_of_polarisation_as_the_wall_passes_by_Berry_phases_µC_per_cm2": 106.8}, "band_edges": {"about": "On the k-mesh, with the potentials lined up in the middles of the domains.", "r²SCAN+rVV10": {"gap_of_a_single_domain_eV": 1.613, "gap_of_the_cell_with_walls_eV": 1.629, "shifts_of_its_valence_and_conduction_edges_eV": [0.01, 0.03]}, "HSE06": {"gap_of_a_single_domain_eV": 2.181, "gap_of_the_cell_with_walls_eV": 2.2, "shifts_of_its_valence_and_conduction_edges_eV": [0.01, 0.03]}}, "structure_in_r²SCAN+rVV10": {"about": "The atoms within 5.5 Å of the plane where the domains were joined, in Å.", "cell": [[6.736, 0.0, 0.0], [0.0, 14.94, 0.0], [0.0, 8.606, 35.069]], "atoms": ["Cd 2.830 -1.279 -5.220", "S 0.296 -1.266 -5.178", "Cd -0.533 7.369 -4.866", "S 3.666 7.343 -4.874", "Cd 2.831 9.638 -4.213", "S 0.296 9.659 -4.177", "Cd -0.525 3.344 -3.859", "S 3.675 3.334 -3.901", "Cd 2.842 5.617 -3.208", "S 0.306 5.641 -3.212", "Cd -0.518 -0.682 -2.843", "S 3.681 -0.708 -2.900", "Cd 2.845 1.585 -2.301", "S 0.271 1.619 -2.208", "Cd -0.518 10.242 -1.840", "S 3.681 10.208 -1.893", "Cd 2.844 12.498 -1.285", "S 0.272 12.537 -1.188", "Cd -0.506 6.270 -0.916", "S 3.651 6.189 -0.892", "Cd 2.855 8.475 -0.265", "S 0.279 8.527 -0.181", "Cd 0.505 2.195 0.268", "S 3.081 2.143 0.182", "Cd 3.867 4.401 0.917", "S -0.290 4.482 0.893", "Cd 0.516 13.113 1.289", "S 3.089 13.073 1.193", "Cd 3.879 0.429 1.843", "S -0.320 0.463 1.897", "Cd 0.515 9.086 2.303", "S 3.089 9.053 2.210", "Cd 3.878 11.353 2.849", "S -0.321 11.379 2.904", "Cd 0.519 5.054 3.208", "S 3.054 5.030 3.212", "Cd 3.885 7.328 3.860", "S -0.315 7.337 3.901", "Cd 0.529 1.032 4.217", "S 3.065 1.012 4.180", "Cd 3.893 3.302 4.867", "S -0.306 3.328 4.873", "Cd 0.530 11.951 5.224", "S 3.065 11.936 5.185"]}, "run_times": ["r²SCAN+rVV10 relaxation of the unit cell in our DFT code, with starts or steps proposed by the learned potential PET-MAD, and its Berry phases (4 atoms): 83 s on 8 vCPUs (Intel Xeon).", "r²SCAN+rVV10 relaxations and elastic bands of a clean wall in our DFT code, with starts or steps proposed by the learned potential PET-MAD (140 atoms): 2,616 s on 16 vCPUs (AMD EPYC 9R45).", "r²SCAN+rVV10 single points in our DFT code, with a search for lower electronic states (140 atoms): 224 s on 16 vCPUs (AMD EPYC).", "LDA relaxation of the unit cell in our DFT code, with starts or steps proposed by the learned potential PET-MAD, and its Berry phases (4 atoms): 25 s on 8 vCPUs (AMD EPYC).", "LDA single points in our DFT code, with a search for lower electronic states (140 atoms): 260 s on 16 vCPUs (Intel Xeon Platinum 8488C).", "HSE06 relaxation of the unit cell in our DFT code, with starts or steps proposed by the learned potential PET-MAD (4 atoms): 45 s on 8 vCPUs (Intel Xeon).", "HSE06 single points in our DFT code, with a search for lower electronic states (140 atoms): 3,300 s on 16 vCPUs (AMD EPYC).", "r²SCAN relaxation of the unit cell in our DFT code, with starts or steps proposed by the learned potential PET-MAD, and its Berry phases (4 atoms): 82 s on 8 vCPUs (Intel Xeon).", "r²SCAN relaxations and elastic bands of a clean wall in our DFT code, with starts or steps proposed by the learned potential PET-MAD (140 atoms): 2,498 s on 16 vCPUs (AMD EPYC 9R45).", "r²SCAN single points in our DFT code, with a search for lower electronic states (140 atoms): 146 s on 16 vCPUs (AMD EPYC 9R45).", "PBEsol relaxation of the unit cell in our DFT code, with starts or steps proposed by the learned potential PET-MAD, and its Berry phases (4 atoms): 18 s on 8 vCPUs (AMD EPYC).", "PBEsol relaxations and elastic bands of a clean wall in our DFT code, with starts or steps proposed by the learned potential PET-MAD (140 atoms): 2,602 s on 16 vCPUs (AMD EPYC).", "PBEsol single points in our DFT code, with a search for lower electronic states (140 atoms): 134 s on 16 vCPUs (AMD EPYC 9R45)."]}